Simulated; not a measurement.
{"formula": "HgBeSe2", "space_group": "Pna2_1", "property": "effective masses", "method": {"name": "r²SCAN without spin–orbit coupling or phonons, as the bare bands' conductivity masses, averaged over each edge's carriers at 300 K", "program": "The DFT code and BoltzTraP2 26.3.1", "known_error": "In our tests against HSE06 with spin–orbit coupling, r²SCAN's mean masses were 8% off for the electrons of 12 semiconductors and 13% off for the holes of nine, which were mostly too light."}, "notes": ["A carrier's mass is the harmonic mean over directions.", "The distance to the next band is the least at one k-point, among the states within 0.1 eV of the edge.", "Spin–orbit coupling on its heavy atoms can change the masses markedly.", "The remaining notes are on the crystal's structure and ground state.", "The gap in r²SCAN is typically 20 to 30% too narrow, by our tests.", "With spin–orbit coupling a gap in r²SCAN is usually too narrow, so it needn't be nearer the real one than the gap without."], "values": {"electron_mass_mₑ": 0.16, "electron_masses_by_direction_mₑ": {"along c": 0.14, "along b": 0.15, "along a": 0.21}, "electron_density_of_states_mass_mₑ": 0.16, "effective_density_of_conduction_states_at_300_K_per_cm3": 1.6e+18, "conduction_bottom_at": "Γ", "distance_to_the_next_conduction_band_eV": 0.5, "hole_mass_mₑ": 0.89, "hole_masses_by_direction_mₑ": {"along a": 0.65, "along b": 0.9, "along c": 1.4}, "hole_density_of_states_mass_mₑ": 1.2, "effective_density_of_valence_states_at_300_K_per_cm3": 3.2e+19, "valence_top_at": "Γ", "distance_to_the_next_valence_band_eV": 0.0}, "structure": {"cell": {"a": 6.795, "b": 8.028, "c": 6.568}, "sites": [["Hg", "4a", 0.0884, 0.1249, 0], ["Be", "4a", 0.0717, 0.6255, 0.0068], ["Se", "4a", 0.0532, 0.5962, 0.6654], ["Se", "4a", 0.1098, 0.1527, 0.598]], "relaxed_in": "r²SCAN", "starting_structure": "a calculated one from the Alexandria database"}, "ground_state": {"method": "r²SCAN", "program": "dft", "energy_above_hull_meV_per_atom": 30, "magnetic_order": "none"}, "run_times": {"this_property": ["r²SCAN single point with band energies, 6 runs (16 atoms, 36 k-points): from 23 s (bands at 36 k-points) to 2.6 min (bands at 320 k-points) on 16 vCPUs, summing to 8.1 min.", "r²SCAN single point with band energies (16 atoms, 36 k-points, bands at 1 k-point): 23 s on 4 vCPUs (Intel Xeon).", "BoltzTraP2, band interpolation and Boltzmann transport (16 atoms, 4 bands, 469 irreducible k-points): 11 s on 4 vCPUs (AMD EPYC).", "Together these used 2.2 vCPU-hours."]}}